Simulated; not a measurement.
{"formula": "Eu2TiO5", "space_group": "Pnma", "property": "lattice thermal conductivity", "of": {"temperature_K": 600}, "method": {"name": "the phonons' Boltzmann equation with three-phonon, four-phonon and isotope scattering but none by spins, and wave-like tunnelling between branches, on forces from r²SCAN", "program": "The DFT code, phono3py 4.13 and FourPhonon 1.3, with our own scripts for the force constants", "known_error": "In our test of r²SCAN near 300 K on 7 crystals with such strongly damped phonons, it was typically a factor of 1.4 from the measured value, and mostly too low. None of those was a metal or a magnet, or held hydrogen."}, "notes": ["The conductivity is a mean over directions, for the perfect lattice as it is at 0 K, whether or not that survives to this temperature.", "The force constants were fitted to the forces in 46 randomly displaced supercells, with Born charges found by perturbation theory with PBEsol+U, on the crystal as relaxed in that, with a U of 8.8 eV on Eu.", "The forces are those of the ferromagnetic state that was calculated, at 0 K. Heat that the spins carry is left out, and so is their scattering of phonons. That scattering would lower the lattice's part, above all where the spins are disordered. In our test at 300 K, MnF₂, MnO and MnTe, and NiO and Fe₂O₃ with a U, came out at 0.7 to 1.4 times their measured conductivities, but Cr₂O₃ at 3.4 times.", "The strongest bonds set the cubic forces' share, which says little of a loosely held atom.", "The carriers' medians are weighted by the heat that each mode carries, and that of the free path needn't be the product of the other two. These medians follow whichever modes still carry the heat, so more scattering can raise them.", "The carriers' speed along a direction is only its part that way, and the figures that name no direction are of the mean.", "Branches are counted from the lowest at each wavevector.", "The phonons' mesh has 165 wavevectors, and a listed mode's share of the heat is that of all its equivalent wavevectors together. The modes nearest Γ also stand for the longer waves that the mesh misses, so their shares, and those of the lowest frequencies, depend on the mesh.", "Tunnelling between branches is in the conductivity, and is left out of the shares of the heat and of the medians.", "An element's sites are numbered in the order in which the structure lists them.", "The heat capacity and the diffusivity too are the vibrations' alone.", "Wavevectors q are in the reciprocal axes of the conventional cell.", "The remaining notes are on the crystal's structure and ground state.", "r²SCAN puts Eu's filled 4f levels too high, which narrows the gap of a compound of divalent Eu or closes it, and its volume can be 5% too small. It also binds trivalent Eu too weakly, by about 0.6 eV for each Eu atom beyond its usual error, in our test against measurement.", "Beside the open 4f shell of trivalent Ce, Eu or Yb, the gap in r²SCAN usually opens at the 4f levels, and was 4 to 8 times too narrow in our tests on five oxides.", "r²SCAN can choose the wrong magnetic order, or give one to a crystal that really has none."], "caution": "Some of these results are doubtful; see the notes after them.", "values": {"conductivity_W_per_m_K": 3.2, "conductivity_by_axis_W_per_m_K": {"a": 2.5, "b": 4.7, "c": 2.3}, "isotopically_pure_conductivity_W_per_m_K": 3.2, "conductivity_in_100_nm_grains_W_per_m_K": 2.4, "conductivity_by_axis_within_one_100_nm_grain_W_per_m_K": {"a": 1.8, "b": 3.6, "c": 1.7}, "frequency_below_which_heat_is_carried_in_100_nm_grains_cm-1": {"50%": 66, "90%": 290}, "percent_of_heat_by_the_lowest_three_branches_in_100_nm_grains": 52, "lattice_thermal_diffusivity_mm2_per_s": 1.2, "isochoric_heat_capacity_MJ_per_m3_K": 2.76, "heat_carriers": {"median_free_path_nm": 28, "median_speed_km_per_s": 2.9, "median_lifetime_ps": 8.1, "percent_of_heat_capacity_that_carries_half_the_heat": 0.43}, "heat_carriers_along_the_best_direction": {"median_speed_km_per_s": 2.6, "median_lifetime_ps": 5.9, "percent_of_heat_capacity_that_carries_half_the_heat": 0.42}, "heat_carriers_along_the_worst_direction": {"median_speed_km_per_s": 2.6, "median_lifetime_ps": 11, "percent_of_heat_capacity_that_carries_half_the_heat": 0.09}, "frequency_below_which_heat_is_carried_cm-1": {"50%": 50, "90%": 184}, "percent_of_heat_by_frequency_cm-1": {"0 to 50": 50, "50 to 100": 30, "100 to 150": 8, "150 to 200": 3, "200 to 250": 2, "250 to 300": 1, "300 to 350": 1, "350 to 400": 1, "over 400": 4}, "percent_of_heat_by_branch": {"1": 19, "2": 33, "3": 14, "4": 3, "5": 2, "6": 2, "7 to 96": 27}, "modes_that_carry_the_most_heat": [{"branch": 2, "at": "q = (0, 1/11, 0)", "equivalent_wavevectors": 2, "frequency_cm-1": 30, "speed_km_per_s": 3.6, "lifetime_ps": 72, "percent_of_heat": 7.4}, {"branch": 2, "at": "q = (0, 0, 1/3)", "equivalent_wavevectors": 2, "frequency_cm-1": 35, "speed_km_per_s": 3.4, "lifetime_ps": 44, "percent_of_heat": 5.3}, {"branch": 3, "at": "q = (1/5, 0, 0)", "equivalent_wavevectors": 2, "frequency_cm-1": 35, "speed_km_per_s": 5.4, "lifetime_ps": 32, "percent_of_heat": 5.1}, {"branch": 2, "at": "q = (1/5, 0, 1/3)", "equivalent_wavevectors": 4, "frequency_cm-1": 40, "speed_km_per_s": 3.2, "lifetime_ps": 23, "percent_of_heat": 3.8}, {"branch": 2, "at": "q = (1/5, 1/11, 0)", "equivalent_wavevectors": 4, "frequency_cm-1": 35, "speed_km_per_s": 3.3, "lifetime_ps": 26, "percent_of_heat": 3.6}, {"branch": 1, "at": "q = (1/5, 1/11, 0)", "equivalent_wavevectors": 4, "frequency_cm-1": 32, "speed_km_per_s": 3.0, "lifetime_ps": 27, "percent_of_heat": 3.1}, {"branch": 3, "at": "q = (0, 1/11, 0)", "equivalent_wavevectors": 2, "frequency_cm-1": 48, "speed_km_per_s": 5.7, "lifetime_ps": 11, "percent_of_heat": 2.8}, {"branch": 2, "at": "q = (1/5, 0, 0)", "equivalent_wavevectors": 2, "frequency_cm-1": 20, "speed_km_per_s": 3.2, "lifetime_ps": 47, "percent_of_heat": 2.7}], "heat_capacity_weighted_anharmonic_linewidth_percent_of_frequency": 4.7, "cubic_forces_at_classical_thermal_displacements_percent_of_harmonic": 21, "four_phonon_percent_of_heat_carrying_phonons_scattering": 8, "tunnelling_percent_of_conductivity": 20}, "structure": {"cell": {"a": 10.603, "b": 3.778, "c": 11.25}, "sites": [["Eu", "4c", 0.1066, 0.25, 0.2197], ["Eu", "4c", 0.1355, 0.25, 0.5604], ["Ti", "4c", 0.1833, 0.25, 0.8777], ["O", "4c", 0.021, 0.25, 0.8394], ["O", "4c", 0.2267, 0.25, 0.0414], ["O", "4c", 0.2681, 0.25, 0.7295], ["O", "4c", 0.2639, 0.25, 0.3813], ["O", "4c", 0.4932, 0.25, 0.1033]], "relaxed_in": "r²SCAN", "starting_structure": "a measured one from the Crystallography Open Database"}, "ground_state": {"method": "r²SCAN", "program": "dft", "energy_above_hull_meV_per_atom": 0, "magnetic_order": "ferromagnetic"}, "notes_on_the_results": {"notes": ["The conductivity would be 7% higher without four-phonon scattering, and unchanged in the relaxation-time approximation.", "Our own correction for the longest sound waves, which phono3py's mesh samples poorly, gives 14% of the conductivity.", "The grains' walls are taken to scatter every phonon. The conductivity in grains includes 0.64 W/(m K) of tunnelling, which was calculated again with the walls' scattering added to the modes' widths. The values by axis within one grain include tunnelling.", "Tunnelling isn't calculated again for the mean values without four-phonon scattering and with one isotope of each element, but is held at 0.64 W/(m K).", "By the fitted force constants, the lowest optical mode at Γ is 62 cm⁻¹, with 66% of its kinetic energy on Eu (34% on Eu1 and 32% on Eu2) and 27% on O (19% on O1); and the lowest mode of the waves that double the cell, at q = (0, 0, 1/2), is 42 cm⁻¹, moving the atoms mostly along a, with 69% of its kinetic energy on Eu (38% on Eu1 and 31% on Eu2), 19% on O and 12% on Ti. A mode can be low because its atoms are heavy, so these shares needn't show which atom is held most loosely.", "At 600 K its phonons are strongly damped. Heat then also shifts their frequencies, which is left out, and can change the value by a third or more.", "A separate calculation of its harmonic spectrum, by frozen waves, found no imaginary mode at its own wavevectors.", "The remaining notes are on the crystal's structure and ground state.", "Its Eu has a moment of about 6 μB, which marks it as trivalent, or nearly so. The real trivalent ion has no moment in its ground state, since its orbital moment, which is left out here, cancels its spin. r²SCAN also puts its one empty majority-spin 4f level at or just above the Fermi level, which closes any real gap or makes it far too narrow."]}, "run_times": {"this_property": ["Drawing of randomly displaced supercells: 2 s on 4 vCPUs (Intel Xeon).", "r²SCAN single point, 48 runs (spin-polarised): from 99 s (96 atoms, 18 k-points) to 14 min (160 atoms, 18 k-points) on 16 vCPUs, summing to 4.0 h.", "r²SCAN single point, 2 runs (160 atoms, 3×3×3 k-mesh, spin-polarised): 8.8 to 9.8 min each on 32 vCPUs (Intel Xeon).", "PBEsol+U single point, 2 runs (32 atoms, 24 k-points, spin-polarised): 43 to 48 s each on 4 vCPUs (Intel Xeon).", "PBEsol+U single point (32 atoms, 90 k-points, spin-polarised): 46 s on 16 vCPUs (Intel Xeon).", "PBEsol+U search for the lowest filling of the orbitals (32 atoms, 6 k-points, spin-polarised, light settings): 12 min on 4 vCPUs (Intel Xeon).", "PBEsol+U relaxation (32 atoms, 24 k-points, spin-polarised, 6 steps): 29 s on 16 vCPUs (AMD EPYC).", "PBEsol+U single point with band energies, 3 runs (32 atoms, 90 k-points, spin-polarised): from 24 s (bands at 11 k-points) to 39 s (bands at 10 k-points) on 16 vCPUs, summing to 99 s.", "PBEsol+U DFPT permittivity and Born charges with their ground state (32 atoms, 40 k-points, 160-point k-mesh for the field's response in a reduced basis, spin-polarised): 11 min on 16 vCPUs (AMD EPYC).", "phono3py and FourPhonon, phonon Boltzmann transport with three-phonon scattering and randomly sampled four-phonon processes, after a fit of force constants to given forces (32 atoms, 165 three-phonon q-points): 7.8 min on 16 vCPUs (Intel Xeon).", "Together these used 80 vCPU-hours."]}}